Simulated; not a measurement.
{"formula": "La2Co4InGe3", "space_group": "P-4m2", "property": "magnetic ground state among collinear orders", "method": {"name": "r²SCAN", "program": "dft", "known_error": "On metals of V to Ni other than oxides and halides in our tests, it told rightly whether a magnet has a net moment or is an antiferromagnet in 82 of 96, made strong magnets' net moments 14% too large on average, and gave moments to 13 of 22 that have no magnetic order. Its competing phases and elements may have used any of our builds. Put on one zero, their energies agreed within 0.13 meV per atom in nine of ten, but about one magnetic run in fifty ended in another state."}, "notes": ["The moments are spins alone, and a site's is that within a sphere whose radius is about 0.4 of its atom's shortest bond.", "A label such as Co1 counts that element's sites, in the structure's order.", "The polarisation is averaged over about 0.1 eV, and is negative since it favours the spin of the negative moments.", "Moments that are too large can reverse the polarisation's sign, as they do in iron.", "r²SCAN puts the magnetic metals Cr, Fe and Co too low in energy beside many of their compounds, so one that has been made can seem unstable, most of all where that element is among its competing phases.", "In our tests r²SCAN made most magnetic metals' net moments too large, a few by over half. A weak moment can be several times too large, and even a large one may not be real."], "caution": "Some of these results are doubtful; see the notes after them.", "values": {"magnetic_order": "ferrimagnetic", "kind_of_order_is_decided_in_this_method": true, "net_moment_μB_per_formula_unit": 0.02, "magnetisation_T": 0.001, "site_moments_μB": {"Co1": -1.36, "Co2": 1.36, "Co3": [1.59, -1.59]}, "spin_polarisation_at_fermi_level_percent": -5, "list_of_orders": [{"order": "the ground state's order (spins opposed in all of the Co1–Co2 pairs at 2.97 Å, none of the Co3–Co3 pairs at 4.19 Å, all at 4.24 Å and half of the Co1–Co3 pairs at 4.27 Å)", "energy_meV_per_magnetic_atom": -56}, {"order": "spins opposed in all of the Co1–Co2 pairs at 2.97 Å, none of the Co3–Co3 pairs at 4.19 Å, none at 4.24 Å and all of the Co1–Co3 pairs at 4.27 Å", "energy_meV_per_magnetic_atom": -37}, {"order": "spins opposed in all of the Co1–Co2 pairs at 2.97 Å, none of the Co3–Co3 pairs at 4.19 Å, none at 4.24 Å and none of the Co1–Co3 pairs at 4.27 Å", "energy_meV_per_magnetic_atom": -36}, {"order": "parallel spins (0.8 to 1.5 μB on Co)", "energy_meV_per_magnetic_atom": 0}]}, "structure": {"cell": {"a": 4.195, "c": 10.456}, "sites": [["La", "2g", 0, 0.5, 0.2342], ["Co", "1a", 0, 0, 0], ["Co", "1b", 0.5, 0.5, 0], ["Co", "2g", 0, 0.5, 0.6446], ["In", "1c", 0.5, 0.5, 0.5], ["Ge", "1d", 0, 0, 0.5], ["Ge", "2g", 0, 0.5, 0.8815]], "relaxed_in": "r²SCAN", "starting_structure": "a guess, made by putting other elements into a known structure and scaling its cell"}, "ground_state": {"method": "r²SCAN", "program": "dft", "energy_above_hull_meV_per_atom": 137}, "notes_on_the_results": {"notes": ["By their coarse meshes of k-points, the list's energies can be several meV off.", "Its opposed Co moments are equal, as in an antiferromagnet, and it counts as ferrimagnetic only because no symmetry relates their sites. Spins are opposed in all of the Co1–Co2 pairs at 2.97 Å and in none of the Co1–Co1 pairs at 4.19 Å.", "This is the lowest state found from 22 collinear starts. The list's distances and energies, per Co, are from rougher runs with fewer k-points, on one structure close to the final one. With the two compared states relaxed and with the full k-points, this state lies 31 meV per Co below parallel spins. The list leaves out further states, from −33 up."]}}